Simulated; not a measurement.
{"formula": "Sc5Au4Zn", "space_group": "P4/mmm", "property": "electric field gradients and quadrupole couplings", "method": {"name": "r²SCAN", "program": "dft", "known_error": "These runs use's own PAW data, which differ from the ground state's."}, "notes": ["The gradients are for atoms at rest. Vzz is the tensor's principal value of largest size. A coupling is the size of eQVzz/h, for the isotope's tabulated quadrupole moment Q (Stone, IAEA, INDC(NDS)-0833, 2021). A site's number counts its element's sites in the structure's order.", "Spin–orbit coupling is left out, which can move the gradients at and beside Au. In our tests it moved some heavy elements' by next to nothing, and Bi's in Bi₂Se₃ by over half."], "caution": "Some of these results are doubtful; see the notes after them.", "values": {"sites": {"Sc1": {"Vzz_1e21_V_per_m2": -0.17, "asymmetry": 0.0, "isotope": "45Sc", "quadrupole_coupling_size_MHz": 0.924, "highest_NQR_line_MHz": 0.198}, "Sc2": {"Vzz_1e21_V_per_m2": 0.08, "asymmetry": 0.0, "isotope": "45Sc", "quadrupole_coupling_size_MHz": 0.423, "highest_NQR_line_MHz": 0.091}, "Sc3": {"Vzz_1e21_V_per_m2": 0.28, "asymmetry": 0.0, "isotope": "45Sc", "quadrupole_coupling_size_MHz": 1.48, "highest_NQR_line_MHz": 0.318}, "Au1": {"Vzz_1e21_V_per_m2": 1.97, "asymmetry": 0.0, "Vzz_axis": "along c", "isotope": "197Au", "quadrupole_coupling_size_MHz": 26.1, "highest_NQR_line_MHz": 13.0}, "Au2": {"Vzz_1e21_V_per_m2": -5.73, "asymmetry": 0.0, "Vzz_axis": "along c", "isotope": "197Au", "quadrupole_coupling_size_MHz": 75.8, "highest_NQR_line_MHz": 37.9}, "Zn": {"Vzz_1e21_V_per_m2": 2.11, "asymmetry": 0.0, "isotope": "67Zn", "quadrupole_coupling_size_MHz": 6.24, "highest_NQR_line_MHz": 1.87}}}, "structure": {"cell": {"a": 3.388, "c": 16.714}, "sites": [["Sc", "1a", 0, 0, 0], ["Sc", "2g", 0, 0, 0.2018], ["Sc", "2g", 0, 0, 0.4027], ["Au", "2h", 0.5, 0.5, 0.1019], ["Au", "2h", 0.5, 0.5, 0.3051], ["Zn", "1d", 0.5, 0.5, 0.5]], "relaxed_in": "r²SCAN", "starting_structure": "a calculated one from the Alexandria database"}, "ground_state": {"method": "r²SCAN", "program": "dft", "energy_above_hull_meV_per_atom": 6, "magnetic_order": "none"}, "notes_on_the_results": {"notes": ["At Au1, a coarser mesh of k-points changes the gradient by 8%.", "By Löwdin's projections in the DFT code, Au1's d orbitals hold 9.60 electrons, and dxy + dx²−y² − (dxz + dyz)/2 − dz² is 0.00, with z along the axis of Vzz; Au2's d orbitals hold 9.60 electrons, and dxy + dx²−y² − (dxz + dyz)/2 − dz² is 0.00, with z along the axis of Vzz. These counts move charge from anions to cations, so they compare only between sites with like neighbours, and to about 0.03 electron. A positive imbalance makes Vzz more positive, but uneven p orbitals, which aren't counted, often outweigh it.", "The gradient at Au1 and Au2 is less sure than the known error says. Those of linear gold(I) were 11 to 38% too small, and those of square-planar gold(III) up to 1.9 mm/s off, most of all where the measured one is near zero.", "At Sc1, Sc2, Sc3 and Zn, a coarser mesh of k-points may change the gradient by up to a quarter, or by 0.04 × 10²¹ V/m² where it is small."]}, "run_times": {"this_property": ["r²SCAN single point with electric field gradients (10 atoms, 2,166 k-points): 3.0 min on 4 vCPUs (Intel Xeon).", "r²SCAN single point with electric field gradients on a coarser k-mesh as a check (10 atoms, 1,014 k-points): 57 s on 4 vCPUs (Intel Xeon).", "r²SCAN single point (10 atoms, 484 k-points): 29 s on 4 vCPUs (AMD EPYC).", "Together these used 18 vCPU-minutes."]}}